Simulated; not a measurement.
{"formula": "Cu2AuZn", "space_group": "I-4m2", "property": "relaxed structure and formation energy", "method": {"name": "r²SCAN", "program": "our DFT code", "known_error": "On alloys and other crystals with few anions or none in our tests, it missed measured formation enthalpies by 0.05 eV per atom and volumes by 1.5% on average. Its competing phases and elements may have used any of our builds. Put on one zero, their energies agreed within 0.13 meV per atom in nine of ten, but about one magnetic run in fifty ended in another state."}, "notes": ["A learned potential took the relaxation's first steps, and DFT finished it. No distortion of lower symmetry was looked for, except any that an order of spins or orbitals brings, so the crystal may be unstable against one.", "The values with spin–orbit coupling rest on a further run, with no atom moved. All the others leave it out. In our tests on six compounds, our DFT code and VASP differed by 0.01 eV per atom on average in the coupling's effect on the formation energy.", "The hull is built from a list of measured and predicted phases of these elements, in the same method. Most of those were relaxed by a learned potential and then loosely by DFT, which in a few left the potential's cell as it was.", "In our tests the cohesive energies of 22 transition metals missed by 0.4 eV per atom on average, and a compound carries its elements' errors in proportion.", "The states at the Fermi level are averaged over about 0.1 eV.", "A label such as Cu1 counts that element's sites, in the structure's order.", "The formation energy is relative to fcc Cu, fcc Au and hcp Zn."], "values": {"formation_energy_eV_per_atom": -0.126, "energy_above_hull_meV_per_atom": 0, "cohesive_energy_eV_per_atom": 3.3, "band_gap_eV": 0.0, "states_at_fermi_level_per_eV_per_atom": 0.28, "unenhanced_sommerfeld_coefficient_mJ_per_K2_per_mol_of_atoms": 0.65, "density_g_per_cm3": 11.95, "volume_Å3_per_atom": 13.53, "magnetic_order": "none", "formation_energy_with_spin_orbit_eV_per_atom": -0.137, "band_gap_with_spin_orbit_eV": 0.0, "states_at_fermi_level_with_spin_orbit_per_eV_per_atom": 0.28, "dimensions_of_bonding": 3, "is_polar": false, "nearest_neighbours_Å": {"Cu–Au": 2.67, "Cu–Zn": 2.67}, "neighbours": {"Cu1": "4 Au at 2.67 Å, 4 Cu at 2.68 Å and 4 Zn at 2.68 Å [cuboctahedron]", "Cu2": "4 Zn at 2.67 Å, 4 Cu at 2.68 Å and 4 Au at 2.68 Å [cuboctahedron]", "Au": "8 Cu (4 at 2.67 and 4 at 2.68 Å) and 4 Zn at 2.68 Å [cuboctahedron]", "Zn": "8 Cu (4 at 2.67 and 4 at 2.68 Å) and 4 Au at 2.68 Å [cuboctahedron]"}, "shortest_distances_of_other_pairs_Å": {"Au–Au": 3.78, "Zn–Zn": 3.78}, "lowest_mixture_of_other_formulas": [{"formula": "Cu3Au", "space_group": "Pm-3m", "share_of_atoms": 0.333, "formation_energy_eV_per_atom": -0.041, "structure_is_from": "the Materials Project"}, {"formula": "AuZn", "space_group": "P2_13", "share_of_atoms": 0.333, "formation_energy_eV_per_atom": -0.232, "structure_is_by_analogy": true}, {"formula": "Cu3Zn", "space_group": "I4/mmm", "share_of_atoms": 0.333, "formation_energy_eV_per_atom": -0.076, "structure_is_by_analogy": true}], "energy_above_that_mixture_meV_per_atom": -9}, "structure": {"cell": {"a": 3.78, "c": 7.575}, "sites": [["Cu", "2a", 0, 0, 0], ["Cu", "2c", 0, 0.5, 0.25], ["Au", "2b", 0, 0, 0.5], ["Zn", "2d", 0, 0.5, 0.75]], "relaxed_in": "r²SCAN", "before_relaxation": {"source": "a calculated one from the Alexandria database", "space_group": "I-4m2", "cell": {"a": 3.802, "c": 7.794}, "sites": [["Cu", "2a", 0, 0, 0], ["Cu", "2c", 0, 0.5, 0.25], ["Au", "2b", 0, 0, 0.5], ["Zn", "2d", 0, 0.5, 0.75]]}}, "notes_on_the_results": {"notes": ["The AuZn in the mixture lies 10 meV per atom below a measured form, which is in space group Pm-3m (COD 1510322).", "Another structure of this formula, one from Alexandria in space group P4/mmm, lies 2 meV per atom above the crystal, which counts as a tie, and has nearly the same volume.", "No lower state came from starting with parallel spins."]}, "run_times": {"relaxation_and_ground_state": ["The learned potential PET-MAD, first guess at the structure, which DFT may not use (4 atoms): 13 s on 4 vCPUs (Intel Xeon).", "Our DFT code, r²SCAN single point, 4 runs (4 atoms): from 4 s (144 k-points, spin-polarised) to 5 s (600 k-points, spin-polarised, light settings) on 4 vCPUs (AMD EPYC), summing to 18 s.", "Our DFT code, r²SCAN relaxation (4 atoms, 800 k-points, 6 steps): 8 s on 4 vCPUs (AMD EPYC).", "Our DFT code, r²SCAN relaxation (4 atoms, 3,888 k-points, 7 steps): 24 s on 16 vCPUs (Intel Xeon).", "Our DFT code, r²SCAN single point with band energies (4 atoms, 864 k-points, bands at 301 k-points): 12 s on 4 vCPUs (AMD EPYC).", "Our DFT code, r²SCAN single point with density of states (4 atoms, 15×15×15 k-mesh): 13 s on 4 vCPUs (AMD EPYC).", "Our DFT code, r²SCAN+SOC single point with density of states (4 atoms, 15×15×15 k-mesh): 21 s on 16 vCPUs (Intel Xeon).", "Together these used 16 vCPU-minutes."]}}